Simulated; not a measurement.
{"formula": "K3Bi2PuTe6", "space_group": "C2/m", "property": "electric field gradients and quadrupole couplings", "method": {"name": "r²SCAN+rVV10", "program": "dft", "known_error": "In our tests on 74 crystals, none a known magnet or with a U, 83 quadrupole couplings lay typically 10% from the measured ones, but small ones can be far off, and in four salts with nearly degenerate d orbitals Fe's Mössbauer splittings were mostly 1.6 to 3 times too large."}, "notes": ["The gradients are for atoms at rest. Vzz is the tensor's principal value of largest size. A coupling is the size of eQVzz/h, for the isotope's tabulated quadrupole moment Q (Stone, IAEA, INDC(NDS)-0833, 2021, and for Bi arXiv:2503.19488). A site's number counts its element's sites in the structure's order. The gradients are calculated with harder PAW data than usual, which can change the gradients at elements other than Bi by about a tenth.", "Spin–orbit coupling is left out, which can move the gradients at and beside Bi, Pu and Te. In our tests it moved some heavy elements' by next to nothing, and Bi's in Bi₂Se₃ by over half.", "The gradients are those of the magnetic state, whose order, uneven filling of the orbitals or slight distortion can give a site a gradient or an asymmetry that the structure's symmetry forbids. Where it makes a site's atoms differ, the largest is given. An NQR line leaves out the hyperfine field of that order, which would split it.", "The remaining notes are on the crystal's structure and ground state.", "A partly filled 5f shell has several states in r²SCAN, and a calculation can end in one that is up to 0.1 eV per atom above the lowest, with another gap and another ranking of the magnetic orders.", "The ground state's band edges weren't searched for again with spin–orbit coupling, so its gap with that may be too wide. The ground state's two gaps alone don't show whether spin–orbit coupling has inverted the bands.", "With moments on an open 5f shell, the gap in r²SCAN+rVV10 was typically one to two thirds of HSE06's in our tests, both without spin–orbit coupling, which may narrow them.", "With spin–orbit coupling a gap in r²SCAN+rVV10 is usually too narrow, unless the bands are inverted, so it needn't be nearer the real one than the gap without.", "r²SCAN+rVV10 can choose the wrong magnetic order, or give one to a crystal that really has none."], "caution": "The crystal's structure or ground state is in some doubt; see the notes after the results.", "values": {"sites": {"K1": {"Vzz_1e21_V_per_m2": -0.98, "asymmetry": 0.26, "isotope": "39K", "quadrupole_coupling_size_MHz": 1.43, "highest_NQR_line_MHz": 0.725}, "K2": {"Vzz_1e21_V_per_m2": -0.82, "asymmetry": 0.21, "isotope": "39K", "quadrupole_coupling_size_MHz": 1.2, "highest_NQR_line_MHz": 0.603}, "Bi": {"Vzz_1e21_V_per_m2": -3.79, "asymmetry": 0.12, "Vzz_axis": "at 54° to its shortest bond (to Te)", "isotope": "209Bi", "quadrupole_coupling_size_MHz": 38.6, "highest_NQR_line_MHz": 6.43}, "Pu": {"Vzz_1e21_V_per_m2": null}, "Te1": {"Vzz_1e21_V_per_m2": -25.0, "asymmetry": 0.1}, "Te2": {"Vzz_1e21_V_per_m2": -21.5, "asymmetry": 0.12}}}, "structure": {"cell": {"a": 7.889, "b": 13.661, "c": 8.547, "beta": 108.01}, "sites": [["K", "2a", 0, 0, 0], ["K", "4g", 0, 0.3323, 0], ["Bi", "4h", 0, 0.1667, 0.5], ["Pu", "2d", 0, 0.5, 0.5], ["Te", "4i", 0.2372, 0, 0.7167], ["Te", "8j", 0.2387, 0.3329, 0.7142]], "relaxed_in": "r²SCAN+rVV10", "starting_structure": "a calculated one from the Alexandria database"}, "ground_state": {"method": "r²SCAN+rVV10", "program": "dft", "energy_above_hull_meV_per_atom": 3, "magnetic_order": "antiferromagnetic"}, "notes_on_the_results": {"notes": ["In 10²¹ V/m², Vzz comes out as +3.86 (asymmetry 0.26) at Pu. That isn't given as a value, since the f shell may be partly filled, and this calculation can't be relied on for which of its orbitals are filled.", "By Löwdin's projections, Bi's p orbital along the axis of Vzz holds 0.84 electrons, and the two across it 0.81 each on average. These counts move charge from anions to cations, so they compare only between sites with like neighbours, and to about 0.03 electron. In our tests an imbalance of under 0.2 electron followed the gradient poorly.", "The remaining notes are on the crystal's structure and ground state.", "The ground state's moments on plutonium are the spins alone, without the orbital moments that spin–orbit coupling brings. The real moments on plutonium, and their order, may be quite different, or they may vanish."]}, "run_times": {"this_property": ["r²SCAN+rVV10 single point with electric field gradients (24 atoms, 48 k-points, spin-polarised, 800 eV cutoff): 21 min on 32 vCPUs (Intel Xeon).", "r²SCAN+rVV10 single point (24 atoms, 48 k-points, spin-polarised): 13 min on 16 vCPUs (Intel Xeon).", "Together these used 15 vCPU-hours."]}}